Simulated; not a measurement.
{"material": "GaN with Li on 16.7% of the cation sites and Nb on 16.7% of the cation sites, stress-free", "series": ["GaN with n Li on cation sites and n Nb on cation sites, in a cell of 48 formula units, stress-free: the number n changes", "GaN with 8 Li on cation sites and 8 X on cation sites, in a cell of 48 formula units, stress-free: the element X changes"], "method": "Plane-wave PAW DFT in our DFT code, with static nuclei, in a neutral periodic cell of 48 formula units, Ga32Li8Nb8N48. Structures were searched with the learned potential PET-MAD, which also proposed the steps, and relaxed on r²SCAN+rVV10's forces at the k-point (¼, ¼, ¼). Values in r²SCAN, PBEsol and LDA are each relaxed again in that functional, on its own lattice, and HSE06's are single points on the r²SCAN+rVV10 structures. Energies, gaps and charges are taken on four k-points that include Γ, after a search for lower electronic states, which also tries spin in the main method, and in the others if the gap is narrow. A gap is between the last filled and the first empty level there, a defect's included. The smooth cutoff is centred at 570 eV, or 510 eV in HSE06. The cell's size and c/a are free, and it keeps its hexagonal or cubic shape. The cations are in one fixed quasi-random arrangement. Coordinations are Hoppe's effective ones, with their weighted bond lengths. The layered structure is the wurtzite's own cell, relaxed with each column's mean buckling held at zero, so it needn't be a minimum. Rock salt and zinc blende have a quasi-random arrangement of their own. Two cells' levels are lined up by the mean electrostatic potential at their N atoms. There is no vibrational, surface or interface energy.", "known_errors": ["The checks against measurements give mean differences, for r²SCAN+rVV10 unless another method is named. Our marks were set beforehand. A value's is in brackets, and changes between compositions or stresses have to be within 50% of their size, with 80% going the right way.", "The lattice constant a, against AlScN and GaScN films: 0.8% off on 13 values (mark 1%); the changes are 31% off; 9 of 9 go the right way. This met our marks.", "The ratio c/a, against AlScN, AlBN, GaScN and ZnMgO films: 0.9% off on 20 values (mark 1.5%); the changes are 33% off; 12 of 12 go the right way. This met our marks.", "The HSE06 gap, against AlScN, AlBN, AlYN and ZnMgO films: 12% off on 13 values (mark 10%); the changes are 39% off; 7 of 8 go the right way. This missed our marks.", "The dopant's share past which rock salt is lower than wurtzite, against where it first appears in films: 33% off on 4 values (mark 25%). This missed our marks. It's 49% against 35 to 40% in AlScN, 37% against 58% in ZnMgO, and 19% against 30% in AlCrN.", "Other dopants weren't checked, nor the effects of vacancies or strain.", "VASP's r²SCAN+rVV10 differs by 1% on 7 energies (of 339 meV per formula unit on average).", "In undoped crystals, on 33 energies (of 350 meV per formula unit on average), the differences from the RPA are 3% for r²SCAN+rVV10, 5% for r²SCAN, 9% for PBEsol, 6% for LDA and 4% for HSE06.", "A doped cell's stress-free phases are searched twice, the second time harder. So a lower form may remain.", "Another quasi-random arrangement of the dopants changed 36 energies between phases by 5% on average, and 27 meV per formula unit at most."], "doubts": ["Some of these results are doubtful; see the notes after them."], "energy_over_the_wurtzite_phase_meV_per_formula_unit": {"layered hexagonal (held flat)": {"r²SCAN+rVV10": 165.7, "r²SCAN": 174.7, "PBEsol": 149.7, "LDA": 149.1, "HSE06": 171.3, "methods_agree_on_the_sign": "yes"}, "rock salt": {"r²SCAN+rVV10": 287.0, "r²SCAN": 337.3, "PBEsol": 260.7, "LDA": 252.5, "HSE06": 334.7, "methods_agree_on_the_sign": "yes"}, "zinc blende": {"r²SCAN+rVV10": -19.4, "r²SCAN": -20.4, "PBEsol": -18.8, "LDA": -17.6, "HSE06": -18.1, "methods_agree_on_the_sign": "yes"}}, "lowest_of_these": {"r²SCAN+rVV10": "zinc blende", "r²SCAN": "zinc blende", "PBEsol": "zinc blende", "LDA": "zinc blende", "HSE06": "zinc blende"}, "changes": {"from": "GaN, stress-free", "the layered hexagonal (held flat) phase's energy over the wurtzite phase's, in meV per formula unit": {"r²SCAN+rVV10": -324.5, "r²SCAN": -320.7, "PBEsol": -318.4, "LDA": -337.9, "HSE06": -318.4, "methods_agree_on_the_sign": "yes"}, "the rock salt phase's energy over the wurtzite phase's, in meV per formula unit": {"r²SCAN+rVV10": -604.3, "r²SCAN": -609.8, "PBEsol": -599.8, "LDA": -628.1, "HSE06": -620.4, "methods_agree_on_the_sign": "yes"}, "the zinc blende phase's energy over the wurtzite phase's, in meV per formula unit": {"r²SCAN+rVV10": -33.1, "r²SCAN": -34.4, "PBEsol": -30.4, "LDA": -28.4, "HSE06": -37.0, "methods_agree_on_the_sign": "yes"}, "the wurtzite phase's gap, in eV": {"r²SCAN+rVV10": -1.99, "r²SCAN": -1.98, "PBEsol": -1.67, "LDA": -1.94, "HSE06": -2.26, "methods_agree_on_the_sign": "yes"}, "the wurtzite phase's last filled and first empty levels, in eV": {"HSE06": [1.33, -0.93]}}, "phases": {"wurtzite": {"search": "PET-MAD relaxed 51 starts, of which 51 kept this phase, and r²SCAN+rVV10 refined 2.", "r²SCAN+rVV10": {"a_A": 3.255, "c_A": 5.125, "c_over_a": 1.574, "mean_u": 0.3881, "least_and_most_buckling_of_a_column_A": [0.29, 0.68], "volume_per_cation_site_A3": 23.52, "by_element": {"Ga": {"coordination": 3.8, "bond_A": 1.939, "bader_charge_e": 1.65}, "Li": {"coordination": 3.7, "bond_A": 2.034, "bader_charge_e": 0.88}, "Nb": {"coordination": 3.8, "bond_A": 1.949, "bader_charge_e": 2.35}, "N": {"coordination": 3.8, "bond_A": 1.959, "bader_charge_e": -1.64}}}, "r²SCAN": {"a_A": 3.263, "c_A": 5.147}, "PBEsol": {"a_A": 3.259, "c_A": 5.132}, "LDA": {"a_A": 3.229, "c_A": 5.074}, "gap_eV": {"r²SCAN+rVV10": 0.38, "r²SCAN": 0.38, "PBEsol": 0.22, "LDA": 0.19, "HSE06": 1.0}}, "layered hexagonal (held flat)": {"r²SCAN+rVV10": {"a_A": 3.375, "c_A": 4.596, "c_over_a": 1.362, "mean_u": 0.5, "least_and_most_buckling_of_a_column_A": [0.0, 0.0], "volume_per_cation_site_A3": 22.66, "by_element": {"Ga": {"coordination": 3.7, "bond_A": 1.957, "bader_charge_e": 1.69}, "Li": {"coordination": 4.1, "bond_A": 2.082, "bader_charge_e": 0.88}, "Nb": {"coordination": 4.1, "bond_A": 1.978, "bader_charge_e": 2.37}, "N": {"coordination": 3.9, "bond_A": 1.98, "bader_charge_e": -1.67}}}, "r²SCAN": {"a_A": 3.379, "c_A": 4.623}, "PBEsol": {"a_A": 3.38, "c_A": 4.59}, "LDA": {"a_A": 3.349, "c_A": 4.547}, "gap_eV": {"r²SCAN+rVV10": 0.0, "r²SCAN": 0.02, "PBEsol": 0.0, "LDA": 0.0, "HSE06": 0.45}, "last_filled_and_first_empty_levels'_shifts_from_the_wurtzite_phase_eV": {"HSE06": [0.13, -0.43]}}, "rock salt": {"search": "PET-MAD relaxed 51 starts, of which 51 kept this phase, and r²SCAN+rVV10 refined 2.", "r²SCAN+rVV10": {"a_A": 4.268, "volume_per_cation_site_A3": 19.43, "by_element": {"Ga": {"coordination": 5.6, "bond_A": 2.094, "bader_charge_e": 1.73}, "Nb": {"coordination": 5.1, "bond_A": 2.06, "bader_charge_e": 2.45}, "Li": {"coordination": 5.8, "bond_A": 2.205, "bader_charge_e": 0.89}, "N": {"coordination": 5.5, "bond_A": 2.108, "bader_charge_e": -1.71}}}, "r²SCAN": {"a_A": 4.283}, "PBEsol": {"a_A": 4.274}, "LDA": {"a_A": 4.235}, "gap_eV": {"r²SCAN+rVV10": 1.5, "r²SCAN": 1.58, "PBEsol": 1.23, "LDA": 1.18, "HSE06": 2.2}, "last_filled_and_first_empty_levels'_shifts_from_the_wurtzite_phase_eV": {"HSE06": [-0.99, 0.22]}}, "zinc blende": {"search": "PET-MAD relaxed 51 starts, of which 51 kept this phase, and r²SCAN+rVV10 refined 2.", "r²SCAN+rVV10": {"a_A": 4.556, "volume_per_cation_site_A3": 23.65, "by_element": {"Ga": {"coordination": 3.8, "bond_A": 1.941, "bader_charge_e": 1.63}, "Nb": {"coordination": 3.9, "bond_A": 1.943, "bader_charge_e": 2.34}, "Li": {"coordination": 3.7, "bond_A": 2.034, "bader_charge_e": 0.88}, "N": {"coordination": 3.8, "bond_A": 1.96, "bader_charge_e": -1.62}}}, "r²SCAN": {"a_A": 4.569}, "PBEsol": {"a_A": 4.561}, "LDA": {"a_A": 4.518}, "gap_eV": {"r²SCAN+rVV10": 1.05, "r²SCAN": 1.08, "PBEsol": 0.83, "LDA": 0.77, "HSE06": 1.73}, "last_filled_and_first_empty_levels'_shifts_from_the_wurtzite_phase_eV": {"HSE06": [-0.49, 0.24]}}}, "r²SCAN+rVV10_structure_of_the_wurtzite_phase": {"cell_A": [[9.766, 0.0, 0.0], [0.0, 11.277, 0.0], [0.0, 0.0, 10.249]], "fractional_positions": {"Ga": "0.9905 0.0020 0.0008; 0.1695 0.2383 0.0084; 0.0113 0.1634 0.2543; 0.9923 0.0035 0.5092; 0.1701 0.2435 0.5068; 0.0045 0.1679 0.7528; 0.1679 0.4093 0.7462; 0.9943 0.6730 0.2605; 0.1681 0.9339 0.2546; 0.0018 0.4968 0.5123; 0.9884 0.6671 0.7444; 0.1745 0.9336 0.7476; 0.3351 0.1689 0.2531; 0.4997 0.3966 0.2554; 0.4970 0.2402 0.5283; 0.3339 0.4986 0.0027; 0.5114 0.7594 0.9801; 0.5016 0.9334 0.2528; 0.5096 0.7652 0.5150; 0.4938 0.9173 0.7567; 0.8313 0.2355 0.9985; 0.6534 0.1614 0.2519; 0.6646 0.9979 0.5030; 0.8325 0.2394 0.5057; 0.6766 0.1553 0.7497; 0.8273 0.4109 0.7457; 0.6564 0.4971 0.9874; 0.8298 0.9281 0.2510; 0.6672 0.5001 0.5123; 0.8298 0.7585 0.5072; 0.6677 0.6668 0.7567; 0.8331 0.9188 0.7654", "Li": "0.1724 0.4071 0.2523; 0.3453 0.0021 0.0031; 0.3448 0.0073 0.4973; 0.3243 0.1524 0.7376; 0.5017 0.4283 0.7408; 0.3399 0.6688 0.7500; 0.6678 0.9915 0.0016; 0.8228 0.7570 0.9984", "Nb": "0.9984 0.4970 0.9934; 0.1570 0.7613 0.9953; 0.1689 0.7572 0.5105; 0.4938 0.2479 0.9260; 0.3364 0.6687 0.2277; 0.3305 0.4958 0.4968; 0.8387 0.4095 0.2510; 0.6723 0.6662 0.2418", "N": "0.9992 0.0014 0.1931; 0.1664 0.2442 0.1924; 0.9994 0.1660 0.4423; 0.1623 0.4205 0.4470; 0.9992 0.0036 0.6951; 0.1568 0.2531 0.6907; 0.0014 0.1693 0.9436; 0.1680 0.4176 0.9448; 0.9910 0.5097 0.1863; 0.1547 0.7552 0.1942; 0.9994 0.6643 0.4492; 0.1439 0.9084 0.4414; 0.9972 0.4984 0.7016; 0.1520 0.7546 0.6942; 0.0030 0.6573 0.9359; 0.1611 0.9161 0.9401; 0.3326 0.0015 0.2044; 0.5013 0.2470 0.1790; 0.3373 0.1853 0.4421; 0.5089 0.4147 0.4469; 0.3362 0.9842 0.6822; 0.5101 0.2469 0.7196; 0.3286 0.1710 0.9423; 0.4909 0.4228 0.9444; 0.3499 0.5035 0.2012; 0.5062 0.7537 0.1955; 0.3345 0.6708 0.4286; 0.5130 0.9110 0.4361; 0.3182 0.5000 0.6755; 0.5105 0.7468 0.6936; 0.3276 0.6709 0.9845; 0.4999 0.9128 0.9404; 0.6685 0.0036 0.1985; 0.8350 0.2479 0.1940; 0.6638 0.1687 0.4469; 0.8372 0.4144 0.4407; 0.6709 0.9954 0.6907; 0.8360 0.2483 0.6928; 0.6721 0.1654 0.9402; 0.8295 0.4118 0.9460; 0.6704 0.4907 0.1935; 0.8323 0.7530 0.2056; 0.6737 0.6622 0.4329; 0.8350 0.9179 0.4426; 0.6796 0.5057 0.6932; 0.8311 0.7524 0.6934; 0.6629 0.6578 0.9505; 0.8449 0.9147 0.9456"}}, "notes_on_the_results": {"doubts": ["The search for electronic states lowered the layered phase by 0.04 eV a cell in LDA. The lower energy is used, but the atoms weren't relaxed again in that state.", "In r²SCAN+rVV10 the layered phase has almost no gap, for which these k-points are few."]}, "run_times": ["one phase's search with PET-MAD, and its r²SCAN+rVV10 relaxations in our DFT code, 6 runs (96 atoms): 145 to 442 s each on 8 vCPUs (AMD EPYC, AMD EPYC 9755, Intel Xeon).", "one route's r²SCAN+rVV10 relaxations and elastic bands in our DFT code, with starts and steps from PET-MAD (96 atoms): 916 s on 8 vCPUs (AMD EPYC 9755).", "r²SCAN+rVV10 single points in our DFT code, with a search for lower electronic states and Bader charges (96 atoms): 2,975 s on 8 vCPUs (AMD EPYC 9755).", "the phases, bands and saddle relaxed again in r²SCAN, in our DFT code, with steps from PET-MAD (96 atoms): 828 s on 8 vCPUs (AMD EPYC 9755).", "r²SCAN single points in our DFT code, with a search for lower electronic states (96 atoms): 2,158 s on 8 vCPUs (AMD EPYC 9755).", "the phases, bands and saddle relaxed again in PBEsol, in our DFT code, with steps from PET-MAD (96 atoms): 809 s on 8 vCPUs (AMD EPYC 9755).", "PBEsol single points in our DFT code, with a search for lower electronic states (96 atoms): 903 s on 8 vCPUs (AMD EPYC 9755).", "the phases, bands and saddle relaxed again in LDA, in our DFT code, with steps from PET-MAD (96 atoms): 1,651 s on 8 vCPUs (AMD EPYC 9755).", "LDA single points in our DFT code, with a search for lower electronic states (96 atoms): 816 s on 8 vCPUs (AMD EPYC 9755).", "HSE06 single points in our DFT code, with a search for lower electronic states (96 atoms): 142 s on one H100."]}